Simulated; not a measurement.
{"formula": "Rb2U3IrO12", "space_group": "R-3m", "property": "band gap", "method": {"name": "HSE06, without phonons or spin–orbit coupling", "program": "The DFT code (and the DFT code for the ground state's spin–orbit coupling)", "known_error": "In our one test on a magnet of a 4d or 5d metal HSE06's gap was about 2 eV wider than the measured one, and in 44 magnetic insulators of 3d metals it missed by 0.7 eV on average."}, "notes": ["Whether the gap is direct is judged in the zone of the magnetic cell, which is twice as large as the crystal's primitive cell and folds its bands.", "Spin–orbit coupling, which is left out, may change this gap.", "HSE06 with spin–orbit coupling isn't set up here for magnets.", "An atomic sphere holds only a third to three quarters of a 4d or 5d ion's spin.", "The remaining notes are on the crystal's structure and ground state.", "The ground state's two gaps alone don't show whether spin–orbit coupling has inverted the bands.", "The magnetic orders were compared without spin–orbit coupling, which is strong on Ir, and can change which is lowest.", "r²SCAN can choose the wrong magnetic order, or give one to a crystal that really has none."], "caution": "Some of these results are doubtful; see the notes after them.", "values": {"band_gap_eV": 1.37, "gap_type": "indirect", "least_direct_gap_eV": 1.48, "band_gap_with_spin_orbit_eV": null, "sizes_of_the_largest_moments_within_atomic_spheres_μB": {"Ir": 0.49}}, "structure": {"cell": {"a": 7.869, "c": 17.985}, "sites": [["Rb", "6c", 0, 0, 0.3675], ["U", "9d", 0.5, 0, 0.5], ["Ir", "3a", 0, 0, 0], ["O", "18h", 0.1199, 0.8801, 0.9393], ["O", "18h", 0.1272, 0.8728, 0.1949]], "relaxed_in": "r²SCAN", "starting_structure": "a calculated one from the Alexandria database"}, "ground_state": {"method": "r²SCAN", "program": "The DFT code, and the DFT code for spin–orbit coupling, in r²SCAN's locally collinear form", "energy_above_hull_meV_per_atom": 69, "band_gap_eV": 0.2, "band_gap_with_spin_orbit_eV": 0.39, "magnetic_order": "antiferromagnetic"}, "notes_on_the_results": {"notes": ["HSE06 can hold up moments and open a false gap in a compound of a 4d or 5d metal that is really a metal, as many ruthenates and molybdates are.", "The remaining notes are on the crystal's structure and ground state.", "A distortion to a lower symmetry strains the crystal by up to 0.3% and shifts atoms by up to 0.07 Å, which is averaged out in the structure that is given.", "Spin–orbit coupling takes the ground state's largest spin moment from 0.44 to 0.09 μB.", "The two runs' gaps are 0.39 eV with the coupling and 0.23 eV without it. The gap with the coupling is given as it stands, so its difference from the ground state's own gap includes the change of PAW data. The spins' common axis was held where it started, and another may be lower in energy.", "With spin–orbit coupling, Ir's spin density can point many ways within each atom, and r²SCAN has no unique form for that. The run with it takes the locally collinear form, which follows the spin's direction at each point. The gap and Ir's spin can depend strongly on that choice, and on the code. The projected form, which is the DFT code's default and takes only the spin along one axis, tends to give narrower gaps, and the multicollinear form wider ones. None is known to be the most accurate."]}, "run_times": {"this_property": ["HSE06 single point with band energies, 2 runs (36 atoms, 18 k-points, spin-polarised): 8.7 min (bands at 6 k-points) and 18 min (bands at 7 k-points) on 32 vCPUs."]}}